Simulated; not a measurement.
{"formula": "Y3Cu2In", "space_group": "P4/mmm", "property": "plasma frequency and Fermi velocity", "method": {"name": "r²SCAN", "program": "The DFT code and BoltzTraP2 26.3.1", "known_error": "In our tests on 28 metals, its plasma frequencies missed the measured ones by 13% in the median and were mostly too high, most of all in the magnets Fe and FeSn, at 1.7 and 2.6 times the measured."}, "notes": ["BoltzTraP2 interpolated the bands from 371 irreducible k-points. The sums over the Fermi surface are at 300 K, without spin–orbit coupling. The plasma frequency is Drude's, unscreened. All electrons are taken to have one mean free path λ, which isn't calculated. Correlations that make electrons heavier are left out."], "values": {"plasma_frequency_eV": 4.0, "rms_fermi_velocity_1e5_m_per_s": 4.74, "resistivity_times_mean_free_path_1e-16_ohm_m2": 15.1, "lowest_plasma_frequency_eV": 3.71, "highest_plasma_frequency_eV": 4.14, "resistivity_times_mean_free_path_along_best_axis_1e-16_ohm_m2": 14.4, "resistivity_times_mean_free_path_along_worst_axis_1e-16_ohm_m2": 16.8}, "structure": {"cell": {"a": 3.505, "c": 11.089}, "sites": [["Y", "1a", 0, 0, 0], ["Y", "2g", 0, 0, 0.308], ["Cu", "2h", 0.5, 0.5, 0.1561], ["In", "1d", 0.5, 0.5, 0.5]], "relaxed_in": "r²SCAN", "starting_structure": "a calculated one from the Alexandria database"}, "ground_state": {"method": "r²SCAN", "program": "dft", "energy_above_hull_meV_per_atom": 43, "magnetic_order": "none"}, "notes_on_the_results": {"notes": ["The plasma frequency is 4.14 eV in the ab plane and 3.71 along c, with a root mean square of 4.00. On their own k-mesh, these sums have 0.62 states per eV and atom at the Fermi level.", "The resistivity times λ is 14.4 × 10⁻¹⁶ Ω m² in the ab plane and 16.8 along c, with a harmonic mean of 15.1."]}, "run_times": {"this_property": ["r²SCAN single point with band energies, 2 runs (6 atoms, 324 k-points): 10 s (bands at 162 k-points) and 13 s (bands at 72 k-points) on 4 vCPUs (AMD EPYC).", "r²SCAN single point with band energies, 3 runs (6 atoms, 324 k-points): from 8 s to 9 s (both of those: bands at 320 k-points) on 16 vCPUs (AMD EPYC), summing to 25 s.", "BoltzTraP2, band interpolation and Boltzmann transport, 3 runs (6 atoms, 6 bands): from 5 s (72 irreducible k-points) to 6 s (371 irreducible k-points) on 4 vCPUs (AMD EPYC), summing to 17 s.", "Together these used 9.3 vCPU-minutes."]}}